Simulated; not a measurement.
{"formula": "Ba4Co2S4I5", "space_group": "I4/m", "property": "magnetic ordering temperature, exchange couplings and magnons", "method": {"name": "r²SCAN linear response, with a classical Monte Carlo", "program": "The DFT code and UppASD 6.0.2"}, "notes": ["The spins are turned slightly, with all the electrons free to relax, and the energy is mapped on E = −Σ J e·e over pairs of unit vectors, so a positive J favours parallel spins.", "The Curie–Weiss temperature is much rougher than an ordering temperature, and can have the wrong sign where couplings compete.", "A coupling's neighbours are the number of such pairs that an atom of its first site has, on average.", "With the same couplings, quantum spins S would have mean-field and Curie–Weiss temperatures (S + 1)/S times as large as these classical ones.", "The values leave out spin–orbit coupling.", "The remaining notes are on the crystal's structure and ground state.", "Without a U, the gap in r²SCAN+rVV10 of a compound with moments on an open d shell can be several times too narrow.", "r²SCAN+rVV10 can choose the wrong magnetic order, or give one to a crystal that really has none."], "caution": "Some of these results are doubtful; see the notes after them.", "values": {"curie_temperature_K": null, "mean_field_temperature_K": 587, "curie_weiss_temperature_K": -218, "model_keeps_the_order": true, "magnon_bandwidth_meV": 240, "spin_wave_stiffness_meV_Å2": 99, "exchange_stiffness_pJ_per_m": 0.08, "mean_spins_with_what_they_induce_μB": {"Co": 2.23}, "chief_couplings": [{"pair": "Co–Co", "distance_Å": 2.54, "neighbours": 2, "spins": "opposed", "J_meV": -51.4}, {"pair": "Co–Co", "distance_Å": 5.08, "neighbours": 1, "spins": "parallel", "J_meV": 54.4}, {"pair": "Co–Co", "distance_Å": 5.08, "neighbours": 1, "spins": "parallel", "J_meV": -8.4}, {"pair": "Co–Co", "distance_Å": 7.63, "neighbours": 2, "spins": "opposed", "J_meV": -3.3}, {"pair": "Co–Co", "distance_Å": 10.05, "neighbours": 8, "spins": "parallel", "J_meV": 0.02}, {"pair": "Co–Co", "distance_Å": 10.17, "neighbours": 1, "spins": "parallel", "J_meV": -6.6}, {"pair": "Co–Co", "distance_Å": 10.17, "neighbours": 1, "spins": "parallel", "J_meV": 0.3}]}, "structure": {"cell": {"a": 13.757, "c": 5.083}, "sites": [["Ba", "8h", 0.0577, 0.2501, 0], ["Co", "4d", 0, 0.5, 0.25], ["S", "8h", 0.0999, 0.5844, 0], ["I", "2a", 0, 0, 0], ["I", "8h", 0.2965, 0.3668, 0]], "relaxed_in": "r²SCAN+rVV10", "starting_structure": "a calculated one, made by putting other elements into a structure from the Materials Project or the Crystallography Open Database and relaxing it with the learned potential PET-OMat"}, "ground_state": {"method": "r²SCAN+rVV10", "program": "dft", "energy_above_hull_meV_per_atom": 0, "magnetic_order": "ferrimagnetic"}, "notes_on_the_results": {"notes": ["In this calculation it is an insulator, with a gap of 0.47 eV. That is judged on a k-mesh, between whose points so narrow a gap may close.", "All of one atom's couplings add up to: Co +152 meV. In such a sum each counts as positive where it favours this order. The model fades them out between 7 and 14 Å, and each sum is of the faded ones, though the chief couplings are given whole. Pairs that the crystal's symmetry relates have different couplings in this order, which no Heisenberg model on a rigid lattice would give. The couplings are therefore averaged for all but the magnons, and then add up to: Co +152 meV. In the model, parallel spins lie 109 meV per spin above this order, with the structure held.", "In the model this order is stable against every small turn, so no spiral, canting or other order lies lower.", "In a classical Monte Carlo (UppASD) it orders at 41 K, against 587 K in mean field. Its couplings of over a twentieth of the strongest join the spins only into chains. The Monte Carlo's figure then rests on what little holds the order together, and on the shape of the sample that was simulated, so it isn't given as a value. Whether and where the real crystal orders would also depend on quantum fluctuations and on the anisotropy, which is left out. In a ferrimagnet the Curie–Weiss temperature describes only the susceptibility far above the transition, and says little about the transition itself.", "The magnons are from linear spin-wave theory without anisotropy. Their stiffness is the geometric mean of three principal values that run from 16 to 3600 meV Å².", "The response is on a k-mesh of 81 points, with a smearing of 0.05 eV.", "The remaining notes are on the crystal's structure and ground state.", "In its magnetic order, a distortion shifts atoms by up to 0.02 Å, which is averaged out in the structure that is given."]}, "run_times": {"this_property": ["r²SCAN single point (15 atoms, 48 k-points, spin-polarised, light settings): 42 s on 4 vCPUs (Intel Xeon).", "r²SCAN single point with exchange couplings (15 atoms, 81 k-points, spin-polarised): 10 min on 16 vCPUs (Intel Xeon).", "UppASD, classical Heisenberg Monte Carlo temperature scan with the model's ground state and spin waves (2 spins and 50 couplings per cell, supercells of some thousands of spins): 2.5 min on 2 vCPUs (AMD EPYC).", "Together these used 2.9 vCPU-hours."]}}